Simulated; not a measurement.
{"formula": "C11H8N2OPbS", "space_group": "P-1", "property": "Bader charges", "method": {"name": "r²SCAN+rVV10, with Bader's analysis of the density", "program": "our DFT code", "known_error": "In our tests on over 100 crystals, our DFT code's and VASP's mean charges of an element differed by 0.01 e in the median, and by about 0.3 e at most, in perchlorates, where our DFT code's match a calculation with all the electrons."}, "notes": ["Sites are numbered by element in the order of the structure's list, and are given only where an element's atoms differ by 0.05 e or more.", "A Bader charge is not an oxidation state: in a salt it's usually smaller, and in an alloy it also counts how the atoms share the space.", "Our own script averages the atoms' charges, and gives any maximum of the density on a bond between two like atoms of a non-metal or metalloid to those atoms.", "The values leave out spin–orbit coupling.", "The remaining notes are on the crystal's structure and ground state.", "In a crystal of molecules, the gap in r²SCAN+rVV10 was typically 35 to 45% narrower than by G₀W₀ in our tests."], "structure": {"cell": {"a": 7.789, "b": 8.309, "c": 8.972, "alpha": 79.71, "beta": 70.4, "gamma": 84.37}, "sites": [["N", "2i", 0.0837, 0.4898, 0.1978], ["N", "2i", 0.2378, 0.8447, 0.117], ["H", "2i", 0.0581, 0.8419, 0.7805], ["H", "2i", 0.0737, 0.2517, 0.6332], ["H", "2i", 0.0913, 0.8074, 0.4391], ["H", "2i", 0.1006, 0.0602, 0.5661], ["H", "2i", 0.1181, 0.2857, 0.9457], ["H", "2i", 0.3073, 0.1984, 0.3459], ["H", "2i", 0.3718, 0.2542, 0.6838], ["H", "2i", 0.3761, 0.9177, 0.4673], ["Pb", "2i", 0.3647, 0.572, 0.2098], ["C", "2i", 0.0012, 0.147, 0.6294], ["C", "2i", 0.0553, 0.0919, 0.1445], ["C", "2i", 0.0689, 0.5412, 0.7272], ["C", "2i", 0.1017, 0.9313, 0.2051], ["C", "2i", 0.1523, 0.1617, -0.0074], ["C", "2i", 0.2973, 0.0714, 0.8966], ["C", "2i", 0.3349, 0.9098, 0.9658], ["C", "2i", 0.404, 0.1326, 0.7384], ["C", "2i", 0.4188, 0.1243, 0.2782], ["C", "2i", 0.457, 0.9649, 0.3456], ["C", "2i", 0.4789, 0.8095, 0.876], ["O", "2i", 0.4899, 0.3411, 0.0581], ["S", "2i", 0.2792, 0.5846, 0.6287]], "relaxed_in": "r²SCAN+rVV10", "starting_structure": "a measured one from the Crystallography Open Database"}, "values": {"mean_charges_e": {"N": -1.39, "H": 0.05, "Pb": 1.38, "C": 0.18, "O": -1.24, "S": 0.16}, "charges_of_unlike_sites_e": {"N1": -1.42, "N2": -1.36, "H1": 0.08, "H2": 0.05, "H3": 0.04, "H4": 0.03, "H5": 0.09, "H6": 0.04, "H7": 0.06, "H8": 0.06, "C1": -0.04, "C2": -0.01, "C3": 0.5, "C4": 0.59, "C5": -0.03, "C6": -0.01, "C7": 0.49, "C8": -0.07, "C9": -0.03, "C10": -0.04, "C11": 0.67}, "mean_basin_volumes_Å3": {"N": 17.0, "H": 6.5, "Pb": 25.9, "C": 9.9, "O": 14.7, "S": 31.5}}, "ground_state": {"method": "r²SCAN+rVV10", "program": "our DFT code", "energy_above_hull_meV_per_atom": 209, "magnetic_order": "none"}, "run_times": {"this_property": ["Our DFT code, r²SCAN+rVV10 single point with Bader charges (48 atoms, 80 k-points): 33 s on 16 vCPUs (AMD EPYC)."]}}